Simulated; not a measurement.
{"formula": "Li4HP5O15", "space_group": "P-1", "property": "elastic stiffness", "method": {"name": "r²SCAN, from the stresses under strains of about 1% with the atoms relaxed, at 0 K", "program": "dft", "known_error": "In our tests of r²SCAN on semiconductors and insulators without moments, the bulk modulus was typically 6% from the measured one (167 crystals), and the shear modulus 4%, mostly too high (57)."}, "notes": ["The constants are the independent ones, in Voigt's notation, with x along a and y in the plane of a and b.", "The first three moduli are a polycrystal's, as Hill's means of Reuss's and Voigt's bounds, and they give the sound speeds and the Debye temperature. The hydrostatic bulk modulus is a single crystal's, in the limit of zero pressure. The minimum conductivity is Cahill's estimate of what vibrations alone would carry in the same solid fully disordered, at high temperature, and isn't the crystal's.", "An elastically stable crystal can still have unstable vibrations.", "The remaining notes are on the crystal's structure and ground state.", "The gap in r²SCAN is typically 20 to 30% too narrow, by our tests."], "caution": "Some of these results are doubtful; see the notes after them.", "values": {"bulk_modulus_GPa": 52.9, "shear_modulus_GPa": 34.5, "young_modulus_GPa": 85.0, "poisson_ratio": 0.23, "elastically_stable": true, "elastic_constants_GPa": {"C11": 69.5, "C12": 30.5, "C13": 23.8, "C22": 106, "C23": 30.0, "C33": 202, "C44": 27.4, "C55": 37.7, "C66": 39.9, "C14": 8.3, "C15": -1.3, "C16": -8.7, "C24": 3.2, "C25": 6.5, "C26": 1.0, "C34": 38.8, "C35": 0.5, "C36": 9.3, "C45": 8.9, "C46": 5.1, "C56": 6.9}, "density_g_per_cm3": 2.71, "hydrostatic_bulk_modulus_GPa": 45.0, "bulk_modulus_bounds_GPa": [45.0, 60.7], "shear_modulus_bounds_GPa": [28.4, 40.6], "universal_anisotropy_index": 2.5, "bulk_over_shear_modulus": 1.53, "young_moduli_along_x_y_z_GPa": [55.4, 87.3, 135], "linear_compressibilities_along_x_y_z_per_TPa": [12.5, 4.62, 5.1], "longitudinal_sound_speed_km_per_s": 6.04, "transverse_sound_speed_km_per_s": 3.57, "mean_sound_speed_km_per_s": 3.95, "debye_temperature_K": 539, "minimum_lattice_thermal_conductivity_W_per_m_K": 1.5}, "structure": {"cell": {"a": 6.615, "b": 7.258, "c": 11.413, "alpha": 72.49, "beta": 83.66, "gamma": 85.56}, "sites": [["Li", "2i", 0.0738, 0.1033, 0.3239], ["Li", "2i", 0.1131, 0.139, 0.0549], ["Li", "2i", 0.1869, 0.1879, 0.765], ["Li", "2i", 0.2212, 0.211, 0.5126], ["H", "2i", 0.4613, 0.1967, 0.9193], ["P", "2i", 0.1089, 0.5241, 0.1406], ["P", "2i", 0.2091, 0.6232, 0.5498], ["P", "2i", 0.2974, 0.7412, 0.2742], ["P", "2i", 0.3577, 0.7796, 0.9385], ["P", "2i", 0.4294, 0.8442, 0.671], ["O", "2i", 0.0366, 0.7677, 0.5477], ["O", "2i", 0.0648, 0.332, 0.8847], ["O", "2i", 0.0769, 0.3149, 0.1672], ["O", "2i", 0.1308, 0.8938, 0.2451], ["O", "2i", 0.1781, 0.4121, 0.5971], ["O", "2i", 0.1949, 0.9345, 0.9286], ["O", "2i", 0.229, 0.5485, 0.25], ["O", "2i", 0.2593, 0.9939, 0.6567], ["O", "2i", 0.2823, 0.5782, 0.0248], ["O", "2i", 0.3319, 0.6639, 0.4158], ["O", "2i", 0.36, 0.1023, 0.3807], ["O", "2i", 0.3816, 0.6674, 0.6241], ["O", "2i", 0.4324, 0.7299, 0.8161], ["O", "2i", 0.4433, 0.1874, 0.0135], ["O", "2i", 0.4951, 0.2122, 0.7911]], "relaxed_in": "r²SCAN", "starting_structure": "a calculated one from the Materials Project"}, "ground_state": {"method": "r²SCAN", "program": "dft", "energy_above_hull_meV_per_atom": 0, "magnetic_order": "none"}, "notes_on_the_results": {"notes": ["The crystal is so anisotropic that its polycrystal's shear modulus, and what follows from that, is only a rough guide."]}, "run_times": {"this_property": ["r²SCAN relaxation in a fixed cell for the elastic constants, 13 runs (50 atoms, 48 k-points): from 25 s (2 steps) to 82 s (9 steps) on 16 vCPUs (AMD EPYC), summing to 14 min."]}}